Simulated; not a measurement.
{"formula": "Sr2MgSnO5", "space_group": "Cmc2_1", "property": "band gap", "method": {"name": "HSE06, without phonons or spin–orbit coupling, but for the values that name the coupling", "program": "dft", "known_error": "In our tests on 31 oxides and halides of Zn, Cd, Ga, In, Ge, Sn or Sb, HSE06's gap was nearly always narrower than the measured one, by 0.55 eV on average."}, "notes": ["The change that spin–orbit coupling makes to the gap is from HSE06 made self-consistent with it.", "Coordinates of k are in the reciprocal axes of the conventional cell."], "values": {"band_gap_eV": 3.79, "gap_type": "indirect", "valence_top_at": "zone-boundary point k = (0, 1, 0)", "conduction_bottom_at": "Γ", "least_direct_gap_eV": 3.95, "least_direct_gap_at": "Γ", "band_gap_with_spin_orbit_eV": 3.79, "least_direct_gap_with_spin_orbit_eV": 3.93}, "structure": {"cell": {"a": 3.326, "b": 13.493, "c": 11.055}, "sites": [["Sr", "4a", 0, 0.0913, 0], ["Sr", "4a", 0, 0.1382, 0.3762], ["Mg", "4a", 0, 0.4681, 0.2242], ["Sn", "4a", 0, 0.2161, 0.6567], ["O", "4a", 0, 0.064, 0.6375], ["O", "4a", 0, 0.2747, 0.0297], ["O", "4a", 0, 0.3069, 0.2744], ["O", "4a", 0, 0.3667, 0.6795], ["O", "4a", 0, 0.4945, 0.8922]], "relaxed_in": "r²SCAN", "starting_structure": "a calculated one from the Alexandria database"}, "ground_state": {"method": "r²SCAN", "program": "dft", "energy_above_hull_meV_per_atom": 108, "band_gap_eV": 2.81, "band_gap_with_spin_orbit_eV": 2.81, "magnetic_order": "none"}, "run_times": {"this_property": ["HSE06 single point with band energies (18 atoms, 40 k-points, bands at 3 k-points): 33 s on 16 vCPUs (Intel Xeon).", "HSE06 single point (18 atoms, 20 k-points): 10 s on 16 vCPUs (AMD EPYC).", "HSE06+SOC single point (18 atoms, 20 k-points): 61 s on 16 vCPUs (AMD EPYC).", "Together these used 28 vCPU-minutes."]}}